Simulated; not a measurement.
{"formula": "LiLa4AuO8", "space_group": "Cmmm", "property": "band gap under pressure", "method": {"name": "r²SCAN, from cells of slightly less and more volume with the shape and atoms relaxed, at 0 K", "program": "dft", "known_error": "In our tests of r²SCAN on nine mostly stiff crystals without moments, the gap's dE/d ln V was on average 1.0 eV from the measured one and its dE/dP 7 meV per GPa, though a soft crystal's error per GPa can be many times that."}, "notes": ["The slopes leave out spin–orbit coupling, which can change them.", "The remaining notes are on the crystal's structure and ground state.", "In our tests on compounds of Rh, Ir, Pd, Pt or Au with oxygen or a halogen, the gap in r²SCAN was typically 30 to 50% narrower than HSE06's, which may itself be too wide."], "caution": "Some of these results are doubtful; see the notes after them.", "structure": {"cell": {"a": 5.753, "b": 12.485, "c": 5.753}, "sites": [["Li", "2a", 0, 0, 0], ["La", "4i", 0, 0.351, 0], ["La", "4j", 0, 0.1496, 0.5], ["Au", "2c", 0.5, 0, 0.5], ["O", "8m", 0.25, 0.25, 0.2493], ["O", "8o", 0.2525, 0, 0.2526]], "relaxed_in": "r²SCAN", "starting_structure": "a measured one from the Crystallography Open Database"}, "values": {"gap_slope_with_pressure_meV_per_GPa": 7.5, "gap_slope_with_log_volume_eV": -0.93, "least_direct_gap_slope_with_log_volume_eV": -0.93, "hydrostatic_bulk_modulus_GPa": 123}, "ground_state": {"method": "r²SCAN", "program": "dft", "energy_above_hull_meV_per_atom": 0, "band_gap_eV": 2.11, "band_gap_with_spin_orbit_eV": 2.14, "magnetic_order": "none"}, "notes_on_the_results": {"notes": ["With 2% less and more volume (steps of 0.02 in ln V), and the shape and atoms relaxed, the pressure changes by +2.57 and −2.35 GPa, which is a bulk modulus of 123 GPa. Each 1% of volume changes a by 0.29%, b by 0.41% and c by 0.29%.", "The r²SCAN gap changes by +18 meV when squeezed and by −19 meV when stretched, so dE/d ln V is −0.93 eV and dE/dP is 7.5 meV per GPa.", "The gap stays direct, so the least direct gap has nearly the same slope.", "A slope of under 1 eV in the volume is within the method's error, so even its sign is unsure."]}, "run_times": {"this_property": ["r²SCAN relaxation in a fixed cell, 6 runs (14 atoms, 200 k-points): from 7 s (2 steps) to 19 s (5 steps) on 16 vCPUs (AMD EPYC), summing to 78 s.", "r²SCAN single point with band energies, 3 runs (14 atoms, 48 k-points, bands at 36 k-points): 13 to 15 s each on 4 vCPUs (AMD EPYC), summing to 42 s.", "Together these used 24 vCPU-minutes."]}}